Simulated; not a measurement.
{"formula": "ScPt2Si2", "space_group": "C2/m", "property": "Bader charges", "method": {"name": "r²SCAN, with Bader's analysis of the density", "program": "our DFT code", "known_error": "In our tests on over 100 crystals, our DFT code's and VASP's mean charges of an element differed by 0.01 e in the median, and by about 0.3 e at most, in perchlorates, where our DFT code's match a calculation with all the electrons."}, "notes": ["A Bader charge is not an oxidation state: in a salt it's usually smaller, and in an alloy it also counts how the atoms share the space.", "Our own script averages the atoms' charges, and gives any maximum of the density on a bond between two like atoms of a non-metal or metalloid to those atoms.", "Electrons between the atoms, as in an electride, count as an atom's unless the density has a maximum there.", "The values leave out spin–orbit coupling."], "caution": "The crystal's structure or ground state is in some doubt; see the notes after the results.", "values": {"mean_charges_e": {"Sc": 1.69, "Pt": -1.53, "Si": 0.68}, "mean_basin_volumes_Å3": {"Sc": 11.4, "Pt": 22.6, "Si": 12.9}}, "structure": {"cell": {"a": 5.42, "b": 6.67, "c": 5.162, "beta": 117.89}, "sites": [["Sc", "2a", 0, 0, 0], ["Pt", "4h", 0, 0.2186, 0.5], ["Si", "4i", 0.4021, 0, 0.7435]], "relaxed_in": "r²SCAN", "starting_structure": "a calculated one from the Alexandria database"}, "ground_state": {"method": "r²SCAN", "program": "our DFT code", "energy_above_hull_meV_per_atom": 58, "magnetic_order": "none"}, "notes_on_the_results": {"notes": ["The remaining notes are on the crystal's structure and ground state.", "Another structure of this formula, one built by analogy with a form of YPt₂Si₂, in space group P4/nmm, lies 28 meV per atom below the crystal."]}, "run_times": {"this_property": ["Our DFT code, r²SCAN single point with Bader charges (5 atoms, 1,080 k-points): 42 s on 4 vCPUs (Intel Xeon)."]}}